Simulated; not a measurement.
{"formula": "Na2CuP4O12", "space_group": "C2/c", "property": "a calculation that gave no result", "of": {"calculation": "magnetocrystalline anisotropy", "settings": {"functional": "r2SCAN", "self-consistent": false}}, "method": {"name": "magnetocrystalline anisotropy, for the crystal as relaxed in r²SCAN+U (U = 3 eV on Cu)", "program": "dft"}, "notes": ["The remaining notes are on the crystal's structure and ground state.", "In our tests on ten oxides and oxychlorides of divalent Cu, the gap in r²SCAN with a U missed measured ones by 0.4 eV on average, and was from 1.0 too narrow to 0.4 too wide.", "r²SCAN+U can choose the wrong magnetic order, or give one to a crystal that really has none."], "caution": "The crystal's structure or ground state is in some doubt; see the notes after the results.", "structure": {"cell": {"a": 9.419, "b": 13.387, "c": 7.746, "beta": 95.76}, "sites": [["Na", "8f", 0.1746, 0.1417, 0.1964], ["Cu", "4e", 0, 0.6377, 0.25], ["P", "8f", 0.1042, 0.1557, 0.6237], ["P", "8f", 0.1375, 0.4265, 0.1751], ["O", "4e", 0, 0.3795, 0.25], ["O", "4e", 0, 0.8955, 0.25], ["O", "8f", 0.0495, 0.138, 0.441], ["O", "8f", 0.1221, 0.4622, 0.6585], ["O", "8f", 0.1354, 0.261, 0.6846], ["O", "8f", 0.171, 0.3676, 0.0229], ["O", "8f", 0.244, 0.0898, 0.6633]], "relaxed_in": "r²SCAN+U (U = 3 eV on Cu)", "starting_structure": "a measured one from the Crystallography Open Database"}, "ground_state": {"method": "r²SCAN+U", "program": "dft", "energy_above_hull_meV_per_atom": 0, "magnetic_order": "ferromagnetic", "kind_of_order_is_decided_in_this_method": false}, "notes_on_the_results": {"notes": ["The anisotropy is not settled, since second variation couldn't be solved, and self-consistent runs alone aren't made for an order of so low a symmetry. The finest k-mesh has 27 points, with a smearing of 0.05 eV.", "The remaining notes are on the crystal's structure and ground state.", "The magnetic order is undecided, since the lowest states are too close to rank with confidence.", "The gap depends on the order: in r²SCAN+U and on the same k-points, another state, with opposed spins and no net moment, has a gap that is 0.06 eV wider."]}, "run_times": {"this_calculation": ["r²SCAN single point with force-theorem magnetic anisotropy, stopped by an error (38 atoms, 3×3×3 k-mesh, spin-polarised): 70 s on 16 vCPUs (AMD EPYC).", "r²SCAN single point (38 atoms, 3×3×3 k-mesh, spin-polarised): 34 s on 16 vCPUs (AMD EPYC).", "pymatgen, Ewald sums of magnetic dipoles: 1 s on 4 vCPUs (AMD EPYC).", "Together these used 28 vCPU-minutes."]}}